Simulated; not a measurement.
{"formula": "SrPuCl6", "space_group": "R-3", "property": "refractive index and optical absorption", "method": {"name": "r²SCAN+rVV10 by independent particles, moved to HSE06's gap, without excitons, local fields, phonons or spin–orbit coupling", "program": "dft", "known_error": "We have no test on magnets, and in our tests on 54 other crystals with direct gaps over 1.2 eV, it missed the refractive index measured below the gap by 3% on average."}, "notes": ["Spin–orbit coupling, which is left out, splits a partly filled f shell, and may change the gap and this spectrum markedly.", "The onsets share the error of HSE06's gap. We have no test on such magnets, and in our tests on four magnetic dioxides of actinides HSE06 missed the measured gap by 0.3 eV on average.", "The remaining notes are on the crystal's structure and ground state.", "A partly filled 5f shell has several states in r²SCAN, and a calculation can end in one that is up to 0.1 eV per atom above the lowest, with another gap and another ranking of the magnetic orders.", "r²SCAN puts the filled 5f levels of plutonium too high and the empty ones too low, so the real gap may be much wider than r²SCAN's, as it was by 1.5 to 2 eV in our tests of three dioxides.", "r²SCAN+rVV10 can choose the wrong magnetic order, or give one to a crystal that really has none."], "caution": "Some of these results are doubtful; see the notes after them.", "values": {"refractive_index_at_long_wavelengths": 1.78, "electronic_permittivity": 3.17, "refractive_index_at_589_nm": 1.83, "refractive_index_at_589_nm_by_polarisation": {"across c": 1.81, "along c": 1.86}, "birefringence_at_long_wavelengths": 0.035, "birefringence_at_589_nm": 0.046, "abbe_number": 21, "onset_of_direct_absorption_at_1_per_μm_eV": 2.93, "onset_above_band_gap_eV": 0.16, "onset_of_direct_absorption_at_10_per_μm_eV": 3.93, "direct_absorption_at_589_nm_per_μm": 0, "efficiency_of_an_ideal_solar_cell_0.5_μm_thick_by_direct_absorption_percent": 3.6}, "structure": {"cell": {"a": 6.558, "c": 19.209}, "sites": [["Sr", "3a", 0, 0, 0], ["Pu", "3b", 0, 0, 0.5], ["Cl", "18f", 0.0284, 0.3323, 0.4195]], "relaxed_in": "r²SCAN+rVV10", "starting_structure": "a calculated one from the Open Quantum Materials Database"}, "ground_state": {"method": "r²SCAN+rVV10", "program": "dft", "energy_above_hull_meV_per_atom": 42, "magnetic_order": "ferromagnetic", "kind_of_order_is_decided_in_this_method": false}, "notes_on_the_results": {"notes": ["Every transition is moved up by 1.65 eV, which makes the least direct gap 2.89 eV, as in HSE06. The band gap in HSE06 is 2.77 eV, and without phonons nothing is absorbed between the two.", "The transition across r²SCAN+rVV10's least direct gap, at Γ, is forbidden or nearly so: its Kane energy 2|p|²/m is under 0.01 eV. No transition at that point up to 3.0 eV higher has a mean Kane energy of 1 eV.", "Some polarisation reaches 1 per μm at 2.90 eV, and at 3.19 eV all of them do, a spread of 0.28 eV. By axis, it is first reached at 3.19 eV across c and 2.90 eV along c. In between, the strongest absorption falls back to 0.52 per μm, at 3.09 eV.", "Up to 10 eV, the mean ε₂, smoothed by 0.1 eV, has 5 peaks, of which the lowest in energy and the most prominent are 1.3 at 4.0 eV, 2.1 at 6.0 eV, 3.2 at 7.2 eV and 3.2 at 8.8 eV.", "Sunlight (AM1.5G) offers 3.3 mA/cm² above the band gap of 2.77 eV, of which a film 500 nm thick on a mirror, with no reflection at its front, absorbs 1.6 by direct transitions. With only the radiative loss of a perfect absorber with that gap, a film's efficiency would be 3.6%. That is as uncertain as the absorption near the edge.", "The shift exceeds the gap that it corrects, so the strength of the absorption near the edge is uncertain. Where that absorption is strong, the index is uncertain too, even at long wavelengths. In a magnet one shift for all transitions is crude, and those within an ion's own shell, which colour many such crystals, are missing. With Pu, spin–orbit coupling could lower the edge by anything from almost nothing to about 1.2 eV, and no value from this spectrum is corrected for that. If p, d or f levels of Pu form a band edge, spin–orbit coupling mixes them, which can brighten a weak or forbidden transition, though not one that parity forbids, and can shrink the spread between polarisations. r²SCAN+rVV10 misplaces the f levels of Pu, so the transitions from or to them are unreliable.", "The remaining notes are on the crystal's structure and ground state.", "The ground state's moments on plutonium are the spins alone, without the orbital moments that spin–orbit coupling brings. The real moments on plutonium, and their order, may be quite different, or they may vanish.", "The magnetic order is undecided, since the lowest states are too close to rank with confidence.", "The gap depends on the order: in r²SCAN+rVV10 and on the same k-points, another state, with opposed spins and no net moment, has a gap that is 0.07 eV wider."]}, "run_times": {"this_property": ["HSE06 single point with band energies, 2 runs (8 atoms, 50 k-points, bands at 2 k-points, spin-polarised): 3.3 to 3.7 min each on 16 vCPUs (Intel Xeon).", "PBEsol+U single point, 2 runs (8 atoms, 16 k-points, spin-polarised): 7 to 11 s each on 4 vCPUs (Intel Xeon).", "PBEsol+U search for the lowest filling of the orbitals (8 atoms, 16 k-points, spin-polarised, light settings): 2.2 min on 4 vCPUs (Intel Xeon).", "r²SCAN+rVV10 single point with independent-particle optics, 2 runs (8 atoms, 200 k-points, spin-polarised): 70 s (1 k-point for the optics, 31 empty bands) and 2.5 min (60 empty bands, k·p interpolation between the k-points) on 16 vCPUs (Intel Xeon).", "Together these used 3.0 vCPU-hours."]}}